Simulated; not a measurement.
{"formula": "CuTi4S8", "space_group": "R-3m", "property": "optical response and colour of a metal", "method": {"name": "r²SCAN", "program": "dft", "known_error": "In our tests on 21 metals, its reflectance near 633 nm missed the measured one by 4 percentage points in the median, but by 19 to 28 in copper, TiN and AuAl₂, and in an earlier test by 38 in VN."}, "notes": ["The spectrum is that of independent particles, without local fields or spin–orbit coupling. The free electrons' damping isn't calculated, but taken as 0.1 eV. The transitions between bands are smeared by 0.1 eV, and their lifetimes, which would smooth peaks and dips, are left out.", "A reflectance is a flat surface's at normal incidence, and the colour is that of its mirror reflection in daylight. They and ε are means over polarisations. The film is free-standing and has that mean ε, and the sunlight is AM1.5G. The sphere is far smaller than the wavelength, and a value for a range is a mean over photon energy.", "The lowest plasmon is taken as the first energy at which ε₁ rises through zero with an ε₂ under 2, or under 5 if that zero is sharp. The strongest peak of energy loss can lie far higher."], "values": {"unscreened_plasma_energy_of_free_electrons_eV": 2.07, "least_unscreened_plasma_energy_over_polarisations_eV": 0.81, "polarisation_of_plasmon_and_onset": "across c", "lowest_plasmon_eV": 7.49, "interband_onset_eV": null, "reflectance_percent": {"450 nm": 31, "550 nm": 38, "633 nm": 38, "650 nm": 39}, "permittivity_at_633_nm": {"ε1": 6.9, "ε2": 11}, "interband_ε2": {"0.5 eV": 2.6, "0.75 eV": 6.0, "1 eV": 11, "1.25 eV": 10, "1.5 eV": 7.7, "2 eV": 11, "3 eV": 7.0, "5 eV": 7.4}, "colour_CIELAB": {"L*": 67, "a*": -2, "b*": 8, "C*": 8}, "sunlight_absorbed_by_an_opaque_piece_percent": 63, "daylight_through_a_10_nm_film_percent": 39, "width_of_hyperbolic_range_eV": 0.14, "absorption_of_a_small_sphere_in_water_um2_per_um3": {"400 to 700 nm": 14, "700 to 1350 nm": 5.0}, "mean_interband_ε2_from_800_to_2500_nm": 8.2}, "structure": {"cell": {"a": 6.836, "c": 17.998}, "sites": [["Cu", "3a", 0, 0, 0], ["Ti", "3b", 0, 0, 0.5], ["Ti", "9d", 0.5, 0, 0.5], ["S", "6c", 0, 0, 0.2449], ["S", "18h", 0.166, 0.834, 0.0871]], "relaxed_in": "r²SCAN", "starting_structure": "a calculated one from the Alexandria database"}, "ground_state": {"method": "r²SCAN", "program": "dft", "energy_above_hull_meV_per_atom": 71, "magnetic_order": "none"}, "notes_on_the_results": {"notes": ["The free electrons' plasma energy is 2.07 eV (2.5 across c and 0.8 along c). The plasmon is given for light polarised across c, where the crystal conducts best. That polarisation's ε₁ first rises through zero at 0.57 eV, but with an ε₂ of 6.8 that is too damped to count as a plasmon. The lowest zero that is sharp, or has little loss, is the plasmon at 7.49 eV. By axis, the lowest plasmons are: 7.49 eV (a zero at 0.57 eV is too damped) across c and none under 8 eV (a zero at 0.22 eV is too damped) along c.", "Up to 8 eV, the mean ε₂ of the transitions between bands has local peaks of 12 at 1.1 eV, 12 at 1.9 eV and 10 at 4.5 eV. For light polarised across c, the ε₂ of the transitions between bands is already over 1 at 0.3 eV, the lowest energy that is looked at, so no onset is given. A clear window, in which it stays under 1 just above the plasmon, is looked for only where the plasmon lies under 5 eV.", "At 633 nm, depending on the polarisation, it reflects 40% across c and 33% along c, a contrast of 8 points by the unrounded values.", "The absorption of a small sphere of it in water has no strong, clear peak between 0.5 and 5 eV, but rises to 52 μm² per μm³ by 5 eV. The sphere's plasmon needs ε₁ near −3.5 and a small ε₂.", "From 0.36 eV to 0.50 eV the crystal is hyperbolic: ε₁ is negative for one polarisation and positive for another, and in both larger in size than ε₂. The loss matters least at 0.41 eV, where ε is −22 + 12i across c and 6.4 + 3.3i along c. Its lower end is set by the positive ε₁, and just beyond it ε is 4.5 + 5.1i along c. Its upper end is set by the negative ε₁, and just beyond it ε is −6.8 + 7.5i across c.", "The remaining notes are on the crystal's structure and ground state.", "The crystal lies 71 meV per atom above another structure of this formula, one built by analogy with a form of CuZr₄S₈, in space group F-43m."]}, "run_times": {"this_property": ["r²SCAN single point with independent-particle optics (13 atoms, 320 k-points, 151 bands, k·p interpolation between the k-points): 3.1 min on 4 vCPUs (Intel Xeon)."]}}